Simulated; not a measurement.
{"property": "core-level binding energies and their shifts (XPS)", "surface": "bare Mo(110)", "species": "CO2 (carbon dioxide), after a reaction on the surface. It is split into O (bonded to the surface's Mo) and CO (bonded to the surface's Mo). Within the adsorbate 1 C–O bond opened.", "structure_from": "r²SCAN+rVV10 in our DFT code relaxed it, after a search with a learned potential. That search was for the whole adsorbate and met this product on the way, so other products may lie lower, and the barrier to it wasn't calculated. In that functional it lies at -3.40 eV from the clean slab and the free adsorbate.", "series": ["Core levels of the products of the adsorption of oxidants on bare Mo(110), changing the oxidant", "Core levels of the products of the adsorption of CO2 on the close-packed faces of bare metals, changing the metal", "Core levels of the products of the adsorption of CO2 on the metals, nitrides and oxides that meet in selective deposition, changing the surface"], "slab": "The slab was cut from the bulk crystal, with 4 atomic layers. The lowest 2 are held at the bulk's places. Here its cell has 64 Mo, 2 O and C in all, on 1.12 nm², which makes 0.89 of the added species per nm².", "definition": "A binding energy is the energy that takes one electron out of that atom's core shell, with the other electrons relaxed and the nuclei held, as in the main line of an X-ray photoelectron spectrum (XPS). It counts from the Fermi level. For a shift from a gas, the clean face's work function is added. A shift is this line less the other, so that a positive one is a higher binding energy. Its initial-state part is the change in the depth of the shell's Kohn–Sham level without a hole, and its final-state part is the rest, which is negative where the hole is better screened. Satellites, multiplets and vibrations are left out.", "method": "Plane-wave PAW DFT in VASP 6.6.1, in r²SCAN, RPBE and PBEsol, all on that one structure, with a cutoff of 450 eV, real-space projectors, Gaussian smearing of 0.15 eV, a Γ-centred 3×3 mesh, and the Coulomb kernel cut off across the vacuum. The PAW files are Mo_sv, O and C. Each energy is the difference of two self-consistent total energies, with and without the hole (ΔSCF). The hole is spherical and has no spin, and the rest of the core is frozen. The runs have no spin. The electron goes to the Fermi level. Our own classical correction, for a charge and its mirror image with the calculated dipole, takes out the repulsion of the hole's periodic images. Charges are Bader's, from critic2, and count the hole's own. They're only a rough guide to a shift, since a hole makes its atom's basin swell, and the border between two atoms of one element moves easily. So a species' gain of Bader electrons overstates what the hole draws from the slab, most of all where its atom is bonded to the surface. A bond here is a distance within about 0.4 Å of the sum of two covalent radii.", "scale": "The calculation gives only differences, so each functional is made to match one measured line of each element, which no shift depends on: O 1s at 539.9 eV in H2O gas (as given by Ozaki et al., 2016); C 1s at 290.84 eV in CH4 gas (as given by Wang and Chong, 2025); Mo 3d5/2 at 227.9 eV from the Fermi level in molybdenum (as given by the X-Ray Data Booklet).", "known_errors": "Our lab check was on faces of metals, clean and with atoms or small molecules. r²SCAN missed 19 measured shifts of the substrate's own top atoms by 0.07 eV on average, or 20% of their mean size (RPBE by 0.06 eV and PBEsol by 0.06 eV), and by 0.1 at most, and had the right sign in 15 of the 15 of 0.2 eV or more. It missed 34 binding energies by 0.20 eV on average, or 0.05% (RPBE by 0.26 eV and PBEsol by 0.27 eV), and by 0.7 at most. In a change of those from one species or surface to another it missed by 0.29 eV, or 23% of the changes' mean size. That met our own marks. On the molecules by which we chose the PAW files, r²SCAN's shifts differed on average from those of all-electron PySCF, whose whole core relaxes, by 0.03 eV for O (2%; 8 molecules; 0.05 eV in the final-state part alone), 0.05 eV for C (1%; 10 molecules; 0.03 eV in the final-state part alone) and 0.17 eV for Mo (3%; 4 molecules; 0.04 eV in the final-state part alone). In tests on Al, Cu or Ru, a line moved by 0.02 eV on average and 0.07 at most with the holes twice as far apart, at the same coverage (6 holes, in PBEsol); by 0.01 eV on average and 0.02 at most with a finer k-mesh (6 holes, in PBEsol); by 0.04 eV on average and 0.14 at most with a cutoff of 600 eV and exact projectors (6 holes, in r²SCAN). At the top of a tall species the holes' distance moved one by 0.11 eV. No thicker slab of a metal was tested. No shift of a surface species from a free molecule was checked against measurements, and such a one also has the error of the face's vacuum level. The lines are for this coverage, and include the field of the species in the other cells. In three PBEsol tests outside metals, a quarter of the coverage moved a line by 0.14 to 0.37 eV, or 14 to 27% of the species' change to the vacuum level. A line also depends on its structure: bonds 0.02 Å shorter moved one molecule's Hf 4f by 0.22 eV.", "substrate": {"about": "Its own lines are of a hole in a supercell of 64 atoms of the bulk crystal, at the slab's calculated lattice. The scales' crystals have lattices of their own, so even a pure metal's line can differ a little from the one that sets its scale.", "binding_energy_eV": {"Mo 3d5/2": {"r²SCAN": 227.9, "RPBE": 227.9, "PBEsol": 227.9}}, "clean_face's_work_function_eV": {"r²SCAN": 4.63, "RPBE": 4.45, "PBEsol": 4.74}, "work_function_with_the_species_in_r²SCAN_eV": 4.84}, "lines": [{"line": "O 1s", "atom": "O1", "which_is": "O, bonded to 3 Mo of the surface", "atoms_like_it_with_itself": 1, "bond_lengths_ang": {"surface Mo": [2.03, 2.03, 2.04]}, "height_over_the_clean_face's_outermost_heavy_atom_ang": 1.2, "binding_energy_eV": {"r²SCAN": 530.27, "RPBE": 530.34, "PBEsol": 530.54}, "shifts": [{"from": "free CO2's O bonded to C", "eV": {"r²SCAN": -6.54, "RPBE": -6.47, "PBEsol": -6.14}, "initial-state_part_in_r²SCAN_eV": -1.07, "final-state_part_in_r²SCAN_eV": -5.47}], "in_r²SCAN": {"bader_charge_without_and_with_the_hole_e": [-1.1, -0.76], "species'_gain_of_bader_electrons_with_the_hole": 0.68, "correction_for_the_hole's_images_already_included_eV": 0.0}}, {"line": "C 1s", "atom": "C2", "which_is": "C in CO, bonded to O, and to 3 Mo of the surface", "atoms_like_it_with_itself": 1, "bond_lengths_ang": {"O": [1.24], "surface Mo": [1.99, 2.22, 2.68]}, "height_over_the_clean_face's_outermost_heavy_atom_ang": 1.5, "binding_energy_eV": {"r²SCAN": 284.71, "RPBE": 284.71, "PBEsol": 284.92}, "shifts": [{"from": "free CO2's C bonded to 2 O", "eV": {"r²SCAN": -8.28, "RPBE": -8.01, "PBEsol": -7.71}, "initial-state_part_in_r²SCAN_eV": -2.26, "final-state_part_in_r²SCAN_eV": -6.02}], "in_r²SCAN": {"bader_charge_without_and_with_the_hole_e": [0.19, -0.43], "species'_gain_of_bader_electrons_with_the_hole": 1.1, "correction_for_the_hole's_images_already_included_eV": 0.0}}, {"line": "O 1s", "atom": "O3", "which_is": "O in CO, bonded to C, and to Mo of the surface", "atoms_like_it_with_itself": 1, "bond_lengths_ang": {"C": [1.24], "surface Mo": [2.26]}, "height_over_the_clean_face's_outermost_heavy_atom_ang": 2.2, "binding_energy_eV": {"r²SCAN": 531.01, "RPBE": 531.03, "PBEsol": 531.17}, "shifts": [{"from": "free CO2's O bonded to C", "eV": {"r²SCAN": -5.8, "RPBE": -5.78, "PBEsol": -5.52}, "initial-state_part_in_r²SCAN_eV": -0.66, "final-state_part_in_r²SCAN_eV": -5.14}], "in_r²SCAN": {"bader_charge_without_and_with_the_hole_e": [-1.17, -0.77], "species'_gain_of_bader_electrons_with_the_hole": 0.9, "correction_for_the_hole's_images_already_included_eV": 0.0}}, {"line": "Mo 3d5/2", "atom": "Mo4", "which_is": "surface Mo bonded to 10 Mo, and to C and O of the species", "atoms_like_it_with_itself": 1, "bond_lengths_ang": {"Mo": "2.62 to 3.18", "species C": [2.22], "species O": [2.26]}, "height_over_the_clean_face's_outermost_heavy_atom_ang": 0.1, "binding_energy_eV": {"r²SCAN": 227.78, "RPBE": 227.76, "PBEsol": 227.76}, "shifts": [{"from": "the substrate's own line", "eV": {"r²SCAN": -0.12, "RPBE": -0.14, "PBEsol": -0.13}, "initial-state_part_in_r²SCAN_eV": 0.04, "final-state_part_in_r²SCAN_eV": -0.16}], "in_r²SCAN": {"bader_charge_without_and_with_the_hole_e": [0.32, -0.12], "correction_for_the_hole's_images_already_included_eV": 0.0}}, {"line": "Mo 3d5/2", "atom": "Mo5", "which_is": "surface Mo bonded to 10 Mo, and to O of the species", "atoms_like_it_with_itself": 3, "bond_lengths_ang": {"Mo": "2.67 to 3.16", "species O": [2.03]}, "height_over_the_clean_face's_outermost_heavy_atom_ang": 0.1, "binding_energy_eV": {"r²SCAN": 228.02, "RPBE": 227.98, "PBEsol": 227.98}, "shifts": [{"from": "the substrate's own line", "eV": {"r²SCAN": 0.12, "RPBE": 0.08, "PBEsol": 0.08}, "initial-state_part_in_r²SCAN_eV": 0.28, "final-state_part_in_r²SCAN_eV": -0.16}], "in_r²SCAN": {"bader_charge_without_and_with_the_hole_e": [0.32, -0.1], "range_of_the_like_atoms'_initial-state_shifts_from_this_one_eV": [-0.23, 0.09], "correction_for_the_hole's_images_already_included_eV": 0.0}}, {"line": "Mo 3d5/2", "atom": "Mo6", "which_is": "surface Mo bonded to 10 Mo, and to C of the species", "atoms_like_it_with_itself": 2, "bond_lengths_ang": {"Mo": "2.67 to 3.19", "species C": [1.99]}, "height_over_the_clean_face's_outermost_heavy_atom_ang": 0.1, "binding_energy_eV": {"r²SCAN": 227.76, "RPBE": 227.74, "PBEsol": 227.73}, "shifts": [{"from": "the substrate's own line", "eV": {"r²SCAN": -0.13, "RPBE": -0.16, "PBEsol": -0.17}, "initial-state_part_in_r²SCAN_eV": -0.11, "final-state_part_in_r²SCAN_eV": -0.02}], "in_r²SCAN": {"bader_charge_without_and_with_the_hole_e": [0.29, -0.17], "range_of_the_like_atoms'_initial-state_shifts_from_this_one_eV": [0.0, 0.09], "correction_for_the_hole's_images_already_included_eV": 0.0}}], "agreement_of_the_functionals": {"shifts_whose_sign_they_agree_on": 5, "shifts_whose_sign_they_disagree_on": 0, "other_shifts_within_0.1_eV_of_zero_in_one_or_more": 1, "their_mean_span": "0.22 eV, or 6% of the shifts' mean size"}, "clean_face's_top_atoms'_binding_energies_in_r²SCAN_eV": ["Mo bonded to 10 Mo, 0.0 Å deep: 227.71", "Mo bonded to 14 Mo, 2.1 Å deep: 228.03"], "structure": {"about": "In Å, with z along the outward normal. The atoms with lines are numbered, and the rest of the species and the slab's nearest atoms follow.", "cell_ang": [[10.891, 0.0, 0.0], [-3.63, 10.268, 0.0], [0.0, 0.0, 19.0]], "atoms": ["O1 0.00 0.00 0.00", "C2 1.43 -3.05 0.28", "O3 2.00 -2.22 1.00", "Mo4 2.47 -1.70 -1.15", "Mo5 1.44 0.86 -1.14", "Mo6 0.55 -4.14 -1.13", "Mo -0.42 -1.64 -1.12", "Mo -1.35 0.97 -1.18", "Mo 5.08 -1.67 -1.21", "Mo 1.43 -2.94 -3.35", "Mo 0.55 -0.39 -3.32", "Mo 3.29 -4.29 -1.20", "Mo 3.27 -0.36 -3.36", "Mo 4.15 0.93 -1.22", "Mo 2.36 2.19 -3.36", "Mo -2.19 -4.22 -1.21", "Mo 0.55 3.48 -1.23", "Mo -0.39 -5.53 -3.39", "Mo 1.45 -6.80 -1.22", "Mo 4.16 -2.94 -3.34", "Mo -1.28 -2.96 -3.36", "Mo -0.37 2.18 -3.34", "Mo 2.34 -5.51 -3.34", "Mo 3.25 3.45 -1.22", "Mo -1.26 -6.77 -1.23"]}, "run_times": ["the ground state of a slab in VASP, in PBEsol and then RPBE and then r²SCAN (67 atoms): 1,597 s on 16 vCPUs (AMD EPYC).", "a core hole of a slab in VASP, in PBEsol and then RPBE and then r²SCAN, 6 runs (67 atoms): 1,515 to 3,113 s each on 16 vCPUs (AMD EPYC, Intel Xeon)."]}